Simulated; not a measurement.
{"formula": "ZrTi3Te8", "space_group": "R-3m", "property": "one free layer's structure and bands, and the energy to peel it off the crystal", "method": {"name": "r²SCAN+rVV10", "program": "dft", "known_error": "In our tests its exfoliation energies lay within the wide scatter of measurements for three crystals and 35% under the one measurement for a fourth, and of gapless layers only graphene has been compared, whose work function it put 0.3 eV too low."}, "notes": ["The layer's values leave out spin–orbit coupling.", "The shortest contact between the crystal's layers is Te–Te.", "The layer was relaxed with about 14 Å of vacuum between its images, keeping its symmetry, and wasn't tested for distortions or unstable vibrations. Its cell is converged to about 0.3% by its stress, with any steps made between relaxations in fixed cells.", "The space group and the ground state are the bulk crystal's, as are the sizes of the errors in the later notes, though their warnings about the method hold for the layer too."], "caution": "Some of these results are doubtful; see the notes after them.", "structure": {"free_layer": {"layer_group_in_its_standard_setting": "p-3m1", "cell": {"a": 7.647, "b": 7.647, "gamma": 120.0}, "columns": ["element", "x", "y", "height_Å"], "atoms": [["Zr", 0.0, 0.0, 0.0], ["Ti", 0.0, 0.5, 0.0], ["Ti", 0.5, 0.0, 0.0], ["Ti", 0.5, 0.5, 0.0], ["Te", 0.3441, 0.1721, -1.743], ["Te", 0.8279, 0.1721, -1.743], ["Te", 0.8279, 0.6559, -1.743], ["Te", 0.3333, 0.6667, -1.684], ["Te", 0.6667, 0.3333, 1.684], ["Te", 0.1721, 0.3441, 1.743], ["Te", 0.1721, 0.8279, 1.743], ["Te", 0.6559, 0.8279, 1.743]], "relaxed_in": "r²SCAN+rVV10"}, "bulk_crystal": {"cell": {"a": 7.647, "c": 20.774}, "sites": [["Zr", "3a", 0, 0, 0], ["Ti", "9e", 0.5, 0, 0], ["Te", "6c", 0, 0, 0.2521], ["Te", "18h", 0.1614, 0.8386, 0.5828]], "relaxed_in": "r²SCAN+rVV10", "starting_structure": "a calculated one from the Alexandria database"}}, "values": {"exfoliation_energy_meV_per_Å2": 19.3, "exfoliation_energy_meV_per_atom": 81, "exfoliation_energy_from_a_better_stacking_meV_per_Å2": 22.4, "layer_band_gap_eV": 0.0, "layer_states_at_fermi_level_per_eV_per_atom": 0.4, "layer_work_function_eV": 4.96, "layer_magnetic_order": "none", "layer_thickness_between_outermost_nuclei_Å": 3.49, "layer_strain_when_freed_percent": 0.0, "layer_spacing_in_the_crystal_Å": 6.92, "shortest_contact_between_layers_Å": 4.05}, "ground_state": {"method": "r²SCAN+rVV10", "program": "dft", "energy_above_hull_meV_per_atom": 24, "magnetic_order": "none"}, "notes_on_the_results": {"notes": ["By an estimate from runs of rigid layers, the crystal would gain 3.1 meV/Å² by sliding its layers to another stacking."]}, "run_times": {"this_property": ["r²SCAN+rVV10 single point, 10 runs (12 atoms): from 9 s (64 k-points, spin-polarised, cell with vacuum) to 65 s (640 k-points) on 16 vCPUs, summing to 3.4 min.", "r²SCAN+rVV10 single point, 2 runs (12 atoms, 64 k-points, cell with vacuum): 17 to 34 s each on 4 vCPUs (Intel Xeon).", "r²SCAN+rVV10 relaxation in a fixed cell (12 atoms, 64 k-points, cell with vacuum, 5 steps): 9 s on 16 vCPUs (AMD EPYC).", "r²SCAN+rVV10 single point with band energies (12 atoms, 64 k-points, bands at 51 k-points, cell with vacuum): 13 s on 16 vCPUs (AMD EPYC).", "Together these used 63 vCPU-minutes."]}}